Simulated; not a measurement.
{"formula": "BeTe", "space_group": "F-43m", "property": "an insulator's band gap by Slater's half-occupation idea, a semilocal stand-in for GW", "method": {"name": "the DFT-1/2 method, starting from the crystal as relaxed in r²SCAN", "program": "VASP 6.6.1; Quantum ESPRESSO 7.5 for the free atoms' tabulated potentials", "run_in": "PBEsol-1/2", "in_general": "Ferreira, Marques and Teles's method (2008) adds to PBEsol the change in an atom's potential on losing half an electron, cut off to give the widest gap. It is self-consistent, without spin–orbit coupling. Against Tran and Blaha's measured gaps (2017), ours average 0.3 eV too wide for 32 semiconductors (at worst 1.0), and too narrow for five wide-gap oxides (0.5), seven wide-gap halides (1.0), and copper(I) oxide and halides (0.9). Quantum ESPRESSO's atomic code gives that change in the potential, and VASP the levels. Our own scripts trim the change, add it to the PAW data, choose the shells and radii, and find the band edges.", "caveats": ["Its base functional and its rule for d shells were kept here partly because the alternatives overshot measured gaps further, and this crystal may have been among those compared."]}, "values": {"band_gap_in_PBEsol-1/2_in_eV": 3.4, "excess_of_the_least_direct_gap_over_the_band_gap_in_PBEsol-1/2_in_eV": 1.31}, "structure": {"cell": {"a": 5.658}, "sites": [["Be", "4a", 0, 0, 0], ["Te", "4c", 0.25, 0.25, 0.25]], "relaxed_in": "r²SCAN", "starting_structure": "a calculated one from the Materials Project"}, "notes_on_the_results": {"notes": ["Band gap in PBEsol-1/2, by VASP, on the structure that r²SCAN gave: 3.40 eV, indirect, from Γ to X. The least direct gap is 4.71 eV, at Γ.", "In plain PBEsol, the valence top's projection on the atoms' orbitals is 88% Te p and 11% Be p. Half an electron was taken from Te 5p.", "The radius was scanned on a coarser k-mesh, where plain PBEsol gives a gap of 1.87 eV. With Te 5p's potential cut off at 1.81, 2.12 and 2.47 Å, the gap is 3.27, 3.38 and 2.99 eV, so 2.02 Å was taken, at the peak of a curve through those.", "With the correction, the projection is 91% Te p at the valence top, and 45% Be p, 33% Te d and 22% Te s at the conduction bottom.", "Band gap in r²SCAN itself, by our DFT code in the ground state: 2.37 eV, indirect, from Γ to X."]}, "run_times": {"this_calculation": ["VASP, PBEsol-1/2 ground state and band-edge search, with the coarser runs that choose the correction (2 atoms, 6×6×6 k-mesh): 18 s on 16 vCPUs (AMD EPYC)."]}}